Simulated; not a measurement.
{"formula": "Nb3C2", "space_group": "R-3c", "property": "orbital make-up of the electronic states", "method": {"name": "r²SCAN, with Löwdin's projections of the states", "program": "our DFT code", "known_error": "In our tests on 61 crystals, our DFT code and VASP agreed within 0.05 eV on a centre and 1 point on a share nine times in ten, but another choice of orbitals often changes a share by 10 to 60% of itself, and typically moves a centre by 0.1 eV, or by 0.3 for an early metal's d and 0.7 for a metal's p."}, "notes": ["Our DFT code projects the states on free atoms' orbitals, made orthogonal by Löwdin's method, and our own script averages over energy, so counts and shares are approximate.", "A shell's centre is the mean energy of the middle 80% of its filled states, over all its element's atoms, and its marks are the means around their 10% and 90% points. Its count includes its share of the bonds, so a formally empty shell has one too.", "Energies are from the Fermi level, and states are counted down to −17 eV. A shell may have gaps between its marks, so its centre is a mean and needn't be a level. Weight in a distant band can pull a mark far out, and the centre too.", "Densities of states are of both spins, and are converged to about 5%, except beside narrow peaks and in dips. Those at the Fermi level are averaged over about 0.1 eV, so beside a steep edge they take in its tail.", "The rest of the states lies in shells that aren't named, such as most elements' outer s, or in no orbital, as between the atoms. Most metals' empty p shells aren't projected on, so their neighbours' counts and shares take in part of that weight."], "caution": "The crystal's structure or ground state is in some doubt; see the notes after the results.", "structure": {"cell": {"a": 5.474, "c": 15.044}, "sites": [["Nb", "18e", 0.3245, 0, 0.25], ["C", "12c", 0, 0, 0.159]], "relaxed_in": "r²SCAN", "starting_structure": "a calculated one from the Alexandria database"}, "values": {"filled_shells": {"Nb 4d": {"electrons_per_atom": 4.0, "centre_eV": -3.19, "lower_mark_eV": null, "upper_mark_eV": -0.8}, "C 2p": {"electrons_per_atom": 3.2, "centre_eV": -4.3, "lower_mark_eV": -5.9, "upper_mark_eV": -2.3}}, "states_at_the_fermi_level_per_eV_per_atom": 0.55, "mean_states_per_eV_per_atom_in_ranges_from_the_fermi_level": {"−1.5 to 0 eV": 0.44, "−0.3 to 0 eV": 0.41, "0 to 0.3 eV": 0.53, "0 to 1.5 eV": 0.5}, "shares_at_the_fermi_level_percent": {"Nb 4d": 83, "C 2p": 13, "the rest": 5}, "states_at_the_fermi_level_per_eV_per_atom_of_its_element": {"Nb 4d": 0.76, "C 2p": 0.18}}, "ground_state": {"method": "r²SCAN", "program": "our DFT code", "energy_above_hull_meV_per_atom": 41, "magnetic_order": "none"}, "notes_on_the_results": {"notes": ["Part of Nb 4d lies far down, among the s bands, which pull its lower mark down to −8.1 eV, so that isn't given as a value.", "Within 1.5 eV of the Fermi level the density of states, per eV and atom and averaged over about 0.1 eV, is highest (0.75) at −1.15 eV. It stays above half of that from −2.33 to −0.78 eV, which reaches beyond those 1.5 eV. Within 1.5 eV of the Fermi level it is lowest (0.18) at −0.50 eV.", "The remaining notes are on the crystal's structure and ground state.", "Another structure of this formula, one from Alexandria in space group Fddd, lies 20 meV per atom below the crystal."]}, "run_times": {"this_property": ["Our DFT code, r²SCAN single point with density of states (10 atoms, 8×8×8 k-mesh, 15×15×15 k-mesh for the density of states): 18 s on 16 vCPUs (AMD EPYC)."]}}